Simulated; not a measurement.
{"series": "Mn in place of Co at the interfaces of CoSi (B20)", "what_changes": "the other material or the faces that meet", "about": "These values are gathered from the members' own records, and the series may have further members that aren't given here. A pair of members is compared in the methods that have both. The methods disagree on it if two put it in opposite orders, each by more than any stated margin, and it's otherwise too close to tell if one is within that margin. Signs are counted likewise. A percentage is null where the mean size is within the margin. Agreement between methods doesn't show that they're right.", "quantities": [{"quantity": "segregation energy, in eV: the guest's lowest form at the interface less its lowest in the bulk, so negative where it's bound", "methods_and_checks": ["r²SCAN relaxations, from a learned potential's search, with the other methods as single points on those structures, scaled to their own lattices. They're at 0 K, with one guest in a small periodic cell. A guest is kept to its named sort of site, in the bulk too, though it may prefer another. In our tests on 6 cases at interfaces, twice the area moved the lowest segregation energy by 0.04 eV on average (8% of the mean size, and at most 0.11 eV), and the change in the work of separation by 0.07 eV on average (8% of the mean size, and at most 0.18 eV). Harder searches on other potentials found a form over 0.05 eV lower, in the bulk or at the interface, in none of 20 random cases, and on the faces in 4 of 20. None of those tests had a compound wire or SiO2. Too few measurements could be compared to pass or fail our segregation energies at interfaces. Against the only one, a loosely measured enthalpy at Al's interface with Al₂O₃, r²SCAN bound the guest too weakly, by 57% of the measured size."], "members": [{"member": "coincidence interface of B20 CoSi(001) with Ti-terminated TiN(111)", "r²SCAN": -0.77, "RPBE": -0.4}, {"member": "coincidence interface of B20 CoSi(001) with O-terminated α-quartz SiO2(0001)", "r²SCAN": -1.13, "PBEsol": -0.82, "RPBE": -0.93}], "agreement": {"margin": 0.05, "RPBE against r²SCAN": {"on_each_member's_sign": {"agree": 2, "disagree": 0}, "on_each_pair's_order": {"agree": 1, "disagree": 0}, "mean_difference": 0.285, "mean_absolute_difference_as_percent_of_the_mean_size": 30.0, "mean_absolute_difference_in_changes_between_members_as_percent_of_their_mean_size": 47.2}}}, {"quantity": "change in the ideal work of separation, in eV for each guest, when the interface is parted into two free faces, with the guest on the face of the wire", "methods_and_checks": ["r²SCAN relaxations, from a learned potential's search, with the other methods as single points on those structures, scaled to their own lattices. They're at 0 K, with one guest in a small periodic cell. A guest is kept to its named sort of site, in the bulk too, though it may prefer another. In our tests on 6 cases at interfaces, twice the area moved the lowest segregation energy by 0.04 eV on average (8% of the mean size, and at most 0.11 eV), and the change in the work of separation by 0.07 eV on average (8% of the mean size, and at most 0.18 eV). Harder searches on other potentials found a form over 0.05 eV lower, in the bulk or at the interface, in none of 20 random cases, and on the faces in 4 of 20. None of those tests had a compound wire or SiO2. This sort missed its lab check, of the sign of a guest's effect on adhesion. With the guest in the lowest form that counted on either face, r²SCAN (in some cases r²SCAN+rVV10) had the right sign in 12 of 13 cases where it lowers a measured adhesion, and in 6 of 11 where it raises one (3 of 11 before we found values on oxides' faces unsound, and stopped counting them). With the guest kept on the wire's face those were 9 of 13 and 9 of 11. Most of the measurements are loose, and a bare face can be far more reactive than a real one."], "members": [{"member": "coincidence interface of B20 CoSi(001) with Ti-terminated TiN(111)", "r²SCAN": 0.4, "RPBE": 0.17}, {"member": "coincidence interface of B20 CoSi(001) with O-terminated α-quartz SiO2(0001)", "r²SCAN": -0.06, "PBEsol": 0.21, "RPBE": 0.1}], "agreement": {"margin": 0.05, "RPBE against r²SCAN": {"on_each_member's_sign": {"agree": 1, "disagree": 1}, "on_each_pair's_order": {"agree": 1, "disagree": 0}, "mean_difference": -0.035, "mean_absolute_difference_as_percent_of_the_mean_size": 84.8, "mean_absolute_difference_in_changes_between_members_as_percent_of_their_mean_size": 84.8}}}]}